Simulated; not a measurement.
{"formula": "CaFeRuGe2", "space_group": "I-4m2", "property": "Bader charges", "method": {"name": "r²SCAN, with Bader's analysis of the density", "program": "our DFT code", "known_error": "In our tests on over 100 crystals, our DFT code's and VASP's mean charges of an element differed by 0.01 e in the median, and by about 0.3 e at most, in perchlorates, where our DFT code's match a calculation with all the electrons."}, "notes": ["A Bader charge is not an oxidation state: in a salt it's usually smaller, and in an alloy it also counts how the atoms share the space.", "Our own script averages the atoms' charges, and gives any maximum of the density on a bond between two like atoms of a non-metal or metalloid to those atoms.", "Electrons between the atoms, as in an electride, count as an atom's unless the density has a maximum there.", "The remaining notes are on the crystal's structure and ground state.", "r²SCAN puts the magnetic metals Cr, Fe and Co too low in energy beside many of their compounds, so one that has been made can seem unstable, most of all where that element is among its competing phases.", "r²SCAN can give a metal moments that are too large, or that the real one lacks, and can choose the wrong order."], "values": {"mean_charges_e": {"Ca": 1.4, "Fe": 0.29, "Ru": -0.58, "Ge": -0.55}, "mean_basin_volumes_Å3": {"Ca": 13.2, "Fe": 13.5, "Ru": 20.0, "Ge": 20.2}}, "structure": {"cell": {"a": 3.988, "c": 10.941}, "sites": [["Ca", "2a", 0, 0, 0], ["Fe", "2c", 0, 0.5, 0.25], ["Ru", "2d", 0, 0.5, 0.75], ["Ge", "4e", 0, 0, 0.3799]], "relaxed_in": "r²SCAN", "starting_structure": "a calculated one from the Alexandria database"}, "ground_state": {"method": "r²SCAN", "program": "our DFT code", "energy_above_hull_meV_per_atom": 19, "magnetic_order": "ferromagnetic"}, "run_times": {"this_property": ["Our DFT code, r²SCAN single point with Bader charges (5 atoms, 2,304 k-points, spin-polarised): 2.1 min on 4 vCPUs (AMD EPYC)."]}}